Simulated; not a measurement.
{"conductor": "Mo (bcc)", "grain_boundary": "asymmetric 33.6° boundary (-2 -13 5)/(-3 -3 2) (Σ33)", "guest": "C", "series": ["One C atom in each repeat of the asymmetric 33.6° boundary (-2 -13 5)/(-3 -3 2) (Σ33) of Mo (bcc)"], "method_of_the_energies": "Plane-wave PAW DFT in our DFT code, at 0 K, without vibrations or spin–orbit coupling. The periodic cell has 282 atoms, and two boundaries about 16 Å apart, which an inversion makes alike. r²SCAN relaxed its atoms (to 0.015 eV/Å, on a coarser mesh, and without the program's test for saddles) and its third vector. The energies are single points on a mesh of 16 k-points in the whole zone, in a single layer along the normal, with a Gaussian smearing of 0.15 eV extrapolated to none, and with the search for lower electronic states on. Those in PBEsol and RPBE are on r²SCAN's structures, scaled evenly to each method's own bulk volume. The plane waves fade out smoothly around 540 eV in r²SCAN, 510 eV in PBEsol and 510 eV in RPBE. The segregation energy is the cost of moving the guest to the boundary from the perfect crystal, so a negative one favours the boundary. In the perfect crystal the guest has the lowest of 2 forms that r²SCAN relaxed, in holes that a learned potential proposed or in an atom's place. That cell is fixed, and has 144 sites and 64 k-points. Any of the host's atoms that are gained or lost count at the bulk's energy. The clean boundary has the same cutoffs and k-points.", "method_of_the_resistance": "Landauer transmission at zero bias between two semi-infinite perfect crystals, from plane-wave PAW DFT in our DFT code, in r²SCAN, PBEsol and LAK (the meta-GGA of Lebeda, Aschebrock and Kümmel), all on one structure. The junction's potential comes from a slab of 407 atoms, with about 15 Å or more of each crystal, k-points that span 38 Å or more, a Gaussian smearing of 0.1 eV and no search for lower electronic states. Each crystal's potential comes from a bulk run of its own. The plane waves fade out smoothly around 540 eV in r²SCAN, 510 eV in PBEsol and 570 eV in LAK. The conductance per area, G, is averaged over the electrons' energies at 300 K, with the atoms at rest, and is summed over 42 inequivalent k-points in r²SCAN, on a fixed mesh of 10×8. With G₁ and G₂ the perfect crystals' ballistic conductances, the specific resistance is 1/G − (1/G₁ + 1/G₂)/2, a formula that takes the arriving electrons' directions to be randomised. 1 fΩ m² is 10⁻¹⁵ Ω m². The junction is one boundary of the periodic cell, cut midway to the next on each side, and not relaxed again. The program's second, refined self-consistent run was left out.", "structure_found_by": "The clean boundary is the lowest that r²SCAN relaxed after a search on learned potentials. The learned potential PET-MAD relaxed one C atom in each of 231 of the boundary's holes, which gave 76 unlike sites that lie within 4 Å of its plane and beside a disturbed atom. This series takes that potential's three lowest, and others spread evenly over its ranks. This one was number 40 from the lowest, and r²SCAN relaxed it, with no annealing. The guests repeat with the cell.", "tests": "For three lone O and C atoms at such boundaries in Ru and Cu, finer meshes at the boundary changed the segregation energy by at most 0.025 eV (2.5%). A finer sum over k-points, with 15 Å of each crystal in place of 11, changed the added resistance by at most 3% of itself. Thicker grains weren't tested with a guest. Without one, grains about 1.7 times as thick changed the resistance by 7% in MoSi2, by 4% in Cu and by under 2% in seven other conductors. On 15 ordered grain boundaries in 11 conductors, 25 Å of each crystal in the slab changed the resistance by at most 0.5%. As a second code, SIESTA with TBtrans repeated 21 of our smaller general boundaries and faults in PBEsol, on the same structures and by the same formula. Of those, 9 had guests, and all were drawn at random. Our DFT code's whole resistance differed from SIESTA's by a median 0.9%, and by at most 19%.", "lab_check": "We found no usable measurement of what a known amount of an impurity adds to a boundary's resistance. On elemental metals' clean boundaries this method missed its lab check, as in earlier studies, since real polycrystals resisted up to several times as much. These energies haven't been compared with measurements.", "geometry": {"chosen": "At random, from the boundaries with unlike planes on the two sides that fit a small periodic cell, are turned by over 15° and lie over 10° from a symmetric one, leaving out those near Σ3 to Σ11. It stands for a general boundary, but isn't a draw from a real film's.", "lower grain": {"plane": "(-2 -13 5)", "along_x": "[-1 -1 -3]"}, "upper grain": {"plane": "(-3 -3 2)", "along_x": "[-1 -1 -3]"}, "disorientation_deg": 33.6, "that_smallest_equivalent_rotation's_axis_from_the_boundary's_normal_deg": 90, "sigma": 33, "largest_strain_of_either_grain_in_the_plane_percent": 0.0, "r²SCAN_lattice_constants_A": [3.151, 3.151, 3.151]}, "guests_per_nm2": 0.72, "segregation_energy_eV": {"r²SCAN": -1.02, "PBEsol": -1.05, "RPBE": -0.95}, "resistance": {"r²SCAN": {"specific_resistance_fOhm_m2": 0.908, "conductance_per_fOhm_m2": 0.5774, "perfect_crystal's_ballistic_conductance_per_fOhm_m2": {"lower grain": 1.22, "upper grain": 1.21}, "percent_of_channels_reflected": {"lower grain": 52.8, "upper grain": 52.1}, "percent_that_must_reflect_for_want_of_a_channel_at_the_same_wavevector_of_this_cell": {"lower grain": 6.0, "upper grain": 4.0}, "change_in_the_resistance_on_every_other_k_point_percent": 0.3}, "PBEsol": {"specific_resistance_fOhm_m2": 0.879, "conductance_per_fOhm_m2": 0.5967, "perfect_crystal's_ballistic_conductance_per_fOhm_m2": {"lower grain": 1.27, "upper grain": 1.24}, "percent_of_channels_reflected": {"lower grain": 52.8, "upper grain": 52.1}, "percent_that_must_reflect_for_want_of_a_channel_at_the_same_wavevector_of_this_cell": {"lower grain": 5.0, "upper grain": 4.0}, "change_in_the_resistance_on_every_other_k_point_percent": 0.4}, "LAK": {"specific_resistance_fOhm_m2": 0.955, "conductance_per_fOhm_m2": 0.5531, "perfect_crystal's_ballistic_conductance_per_fOhm_m2": {"lower grain": 1.18, "upper grain": 1.17}, "percent_of_channels_reflected": {"lower grain": 53.1, "upper grain": 52.6}, "percent_that_must_reflect_for_want_of_a_channel_at_the_same_wavevector_of_this_cell": {"lower grain": 6.0, "upper grain": 5.0}, "change_in_the_resistance_on_every_other_k_point_percent": 0.2}}, "its_range_across_methods_as_percent_of_their_mean": 8.3, "resistivity_that_one_such_boundary_across_a_line_every_10_nm_would_add_uOhm_cm": {"r²SCAN": 9.08, "PBEsol": 8.79, "LAK": 9.55}, "the_clean_boundary": {"r²SCAN_energy_J_m2": 2.08, "specific_resistance_fOhm_m2": {"r²SCAN": 0.838, "PBEsol": 0.813, "LAK": 0.886}}, "added_resistance": {"fOhm_m2": {"r²SCAN": 0.07, "PBEsol": 0.066, "LAK": 0.069}, "as_percent_of_the_clean": {"r²SCAN": 8.3, "PBEsol": 8.1, "LAK": 7.8}, "agreement": "Every method has the resistance rise.", "fOhm_m2_on_every_other_k_point": {"r²SCAN": 0.062, "PBEsol": 0.059, "LAK": 0.061}}, "the_boundary": {"about": "In r²SCAN, against the perfect crystal with as many atoms. An atom is disturbed if its dozen or so nearest neighbours lie, as a root mean square, over 0.27 Å from their places on either side. Those counts, the distances and the holes are of the host's atoms alone. A guest's neighbours reach to 1.25 times its shortest bond to another element, allowing for the atoms' sizes.", "guests": [{"height_over_the_boundary's_plane_A": -0.3, "neighbours_A": [["Mo", 2.04], ["Mo", 2.04], ["Mo", 2.15], ["Mo", 2.15], ["Mo", 2.19], ["Mo", 2.27]], "Voronoi_volume_A3": 10.2, "Bader_charge_e": -1.5}], "the_guest_in_the_bulk": {"sort": "an added atom", "neighbours_A": [["Mo", 1.95], ["Mo", 1.95], ["Mo", 2.18], ["Mo", 2.18], ["Mo", 2.18], ["Mo", 2.18]], "Voronoi_volume_A3": 9.2, "Bader_charge_e": -1.56}, "farthest_that_a_host_atom_moved_A": 0.59, "with_the_guests": {"repeat's_area_A2": 139.7, "excess_volume_A3_per_A2": 0.27, "disturbed_atoms_per_nm2": 32.2, "thickness_of_their_layer_A": 5.4, "change_in_pairs_within_3.8_A_per_nm2": {"Mo–Mo": -12.2}, "shortest_distances_A": {"Mo–Mo": {"here": 2.51, "in_the_bulk": 2.73}}, "roomiest_hole's_distance_to_its_atoms_A": {"here": 2.14, "in_the_bulk": 1.76}}, "clean": {"repeat's_area_A2": 139.7, "excess_volume_A3_per_A2": 0.24, "disturbed_atoms_per_nm2": 31.5, "thickness_of_their_layer_A": 5.3, "change_in_pairs_within_3.8_A_per_nm2": {"Mo–Mo": -8.6}, "shortest_distances_A": {"Mo–Mo": {"here": 2.5, "in_the_bulk": 2.73}}, "roomiest_hole's_distance_to_its_atoms_A": {"here": 2.09, "in_the_bulk": 1.76}}}, "structure": {"repeat_in_the_plane_A": [[10.4499, 0.0, 0.0], [0.0, 13.3676, 0.0]], "lower_crystal": {"fills_the_heights_below_A": 0.0, "vectors_A": [[-5.225, 0.0, 0.0], [0.0, -13.3676, 0.0], [0.475, 5.1985, 0.2239]], "atoms_A": [["Mo", 7.6, 4.085, -0.112]]}, "atoms_between_A": [["Mo", 2.846, 9.283, 0.09], ["Mo", 8.07, 9.284, 0.092], ["Mo", 3.328, 1.112, 0.347], ["Mo", 8.553, 1.115, 0.349], ["Mo", 9.023, 6.312, 0.564], ["Mo", 3.799, 6.311, 0.57], ["Mo", 9.495, 11.515, 0.768], ["Mo", 4.271, 11.512, 0.769], ["Mo", 4.754, 3.341, 1.027], ["Mo", 9.981, 3.343, 1.033], ["Mo", 5.221, 8.538, 1.213], ["Mo", -0.002, 8.54, 1.215], ["Mo", 5.702, 0.375, 1.459], ["Mo", 0.477, 0.376, 1.463], ["Mo", 6.178, 5.563, 1.687], ["Mo", 0.952, 5.564, 1.688], ["Mo", 1.419, 10.776, 1.893], ["Mo", 6.643, 10.773, 1.895], ["Mo", 7.132, 2.605, 2.153], ["Mo", 1.903, 2.604, 2.155], ["Mo", 7.595, 7.792, 2.33], ["Mo", 2.371, 7.791, 2.334], ["Mo", 2.854, 13.001, 2.578], ["Mo", 8.078, 13.004, 2.578], ["Mo", 3.334, 4.818, 2.819], ["Mo", 8.561, 4.826, 2.827], ["Mo", 9.011, 10.027, 2.994], ["Mo", 3.788, 10.022, 2.997], ["Mo", 9.505, 1.866, 3.28], ["Mo", 4.283, 1.859, 3.28], ["Mo", 9.966, 7.044, 3.45], ["Mo", 4.746, 7.042, 3.466], ["Mo", 5.213, 12.25, 3.677], ["Mo", -0.01, 12.258, 3.68], ["Mo", 5.719, 4.079, 3.955], ["Mo", 0.495, 4.088, 3.969], ["Mo", 0.945, 9.286, 4.097], ["Mo", 6.158, 9.273, 4.104], ["Mo", 6.656, 1.121, 4.37], ["Mo", 1.433, 1.119, 4.373], ["Mo", 1.899, 6.286, 4.576], ["Mo", 7.11, 6.286, 4.578], ["Mo", 7.585, 11.518, 4.815], ["Mo", 2.362, 11.511, 4.822], ["Mo", 2.878, 3.35, 5.078], ["Mo", 8.103, 3.364, 5.088], ["Mo", 8.522, 8.543, 5.208], ["Mo", 3.317, 8.53, 5.222], ["Mo", 9.037, 0.374, 5.505], ["Mo", 3.809, 0.365, 5.506], ["Mo", 4.263, 5.527, 5.718], ["Mo", 9.509, 5.57, 5.743], ["Mo", 9.913, 10.753, 5.868], ["Mo", 4.69, 10.729, 5.881], ["Mo", 0.018, 2.617, 6.206], ["Mo", 5.249, 2.62, 6.225], ["Mo", 0.455, 7.846, 6.264], ["Mo", 5.679, 7.797, 6.349], ["Mo", 6.16, 12.976, 6.533], ["Mo", 0.937, 12.984, 6.553], ["Mo", 6.692, 4.781, 6.899], ["Mo", 1.438, 4.825, 6.956], ["Mo", 7.063, 9.977, 6.979], ["Mo", 1.874, 9.979, 7.01], ["Mo", 2.429, 1.944, 7.242], ["Mo", 7.656, 1.954, 7.243], ["Mo", 8.003, 7.099, 7.376], ["Mo", 2.839, 7.097, 7.393], ["Mo", 3.217, 12.338, 7.786], ["Mo", 8.423, 12.385, 7.801], ["Mo", 9.402, 9.225, 8.151], ["Mo", 3.902, 3.97, 8.18], ["Mo", 4.235, 9.097, 8.207], ["Mo", 9.226, 4.064, 8.282], ["Mo", 5.152, 0.987, 8.393], ["Mo", 10.328, 1.016, 8.401], ["Mo", 5.225, 6.268, 8.472], ["Mo", 10.374, 6.757, 8.488], ["Mo", 5.471, 11.369, 8.596], ["Mo", 0.241, 11.405, 8.6], ["C", 0.639, 4.901, 8.947], ["Mo", 2.517, 5.836, 9.589], ["Mo", 7.797, 5.879, 9.624], ["Mo", 7.948, 1.515, 9.693], ["Mo", 2.773, 1.402, 9.694], ["Mo", 2.758, 10.536, 9.718], ["Mo", 7.959, 10.558, 9.726], ["Mo", 6.464, 3.659, 9.955], ["Mo", 6.593, 8.264, 9.993], ["Mo", 1.428, 8.273, 10.07], ["Mo", 1.321, 3.427, 10.177], ["Mo", 6.667, 12.712, 10.396], ["Mo", 1.453, 12.677, 10.41], ["Mo", 10.304, 5.788, 10.888], ["Mo", 5.07, 5.86, 10.949], ["Mo", 5.158, 1.499, 10.986], ["Mo", 10.378, 10.356, 10.994], ["Mo", 5.157, 10.349, 10.996], ["Mo", 10.36, 1.44, 11.011], ["Mo", 8.959, 8.106, 11.395], ["Mo", 3.739, 8.119, 11.448], ["Mo", 3.694, 3.658, 11.533], ["Mo", 8.887, 3.651, 11.534], ["Mo", 9.009, 12.616, 11.578], ["Mo", 3.801, 12.611, 11.595], ["Mo", 7.481, 5.916, 12.205], ["Mo", 2.252, 5.912, 12.218], ["Mo", 7.532, 10.365, 12.298], ["Mo", 7.517, 1.493, 12.303], ["Mo", 2.31, 10.365, 12.312], ["Mo", 2.317, 1.452, 12.336], ["Mo", 0.862, 8.107, 12.837], ["Mo", 6.099, 8.125, 12.845], ["Mo", 6.085, 3.7, 12.892], ["Mo", 0.863, 3.679, 12.908], ["Mo", 6.114, 12.601, 12.979], ["Mo", 0.887, 12.587, 12.987], ["Mo", 9.865, 5.907, 13.556], ["Mo", 4.645, 5.911, 13.567], ["Mo", 9.89, 10.342, 13.603], ["Mo", 4.672, 10.346, 13.614], ["Mo", 4.666, 1.469, 13.619], ["Mo", 9.887, 1.46, 13.624], ["Mo", 8.469, 8.126, 14.21], ["Mo", 3.244, 8.126, 14.214], ["Mo", 8.464, 3.699, 14.239], ["Mo", 3.24, 3.695, 14.24], ["Mo", 8.485, 12.592, 14.284], ["Mo", 3.268, 12.586, 14.293], ["Mo", 7.028, 5.917, 14.896], ["Mo", 1.802, 5.917, 14.898], ["Mo", 7.048, 10.35, 14.939], ["Mo", 1.821, 10.344, 14.94], ["Mo", 7.044, 1.454, 14.955], ["Mo", 1.819, 1.447, 14.962], ["Mo", 0.391, 8.136, 15.58], ["Mo", 5.62, 8.135, 15.586], ["Mo", 5.624, 3.681, 15.585], ["Mo", 0.393, 3.681, 15.589], ["Mo", 0.407, 12.577, 15.631], ["Mo", 5.635, 12.581, 15.632]], "upper_crystal": {"fills_the_heights_above_A": 15.94, "vectors_A": [[0.0, -4.4559, 0.0], [5.225, 0.0, 0.0], [-1.425, 2.2279, 0.6717]], "atoms_A": [["Mo", 9.416, 5.907, 16.276]]}}, "run_times": ["relaxations of the guest in the boundary's holes, on the learned potential PET-MAD (282 atoms): 467 s on 32 vCPUs (Intel Xeon).", "r²SCAN relaxation of the boundary with its guest, in our DFT code (282 atoms): 26 s on one H200.", "r²SCAN single points of the grains' perfect crystals, in our DFT code, 2 runs (1 atoms): 9 to 13 s each on one H200.", "r²SCAN relaxation of the clean boundary, in our DFT code (280 atoms): 13 s on one H200.", "relaxations of the guest in the perfect crystal's holes, on the learned potential PET-MAD (145 atoms): 44 s on 32 vCPUs (AMD EPYC).", "r²SCAN relaxation of the guest in the perfect crystal, in our DFT code, 2 runs (144 to 145 atoms): 14 to 24 s each on one H200.", "r²SCAN single point of the perfect supercell, in our DFT code, 2 runs (144 atoms): 8 to 79 s each on one H200.", "r²SCAN single point of the guest in the perfect crystal, in our DFT code (145 atoms): 89 s on one H200.", "PBEsol relaxation of the bulk, in our DFT code (1 atoms): 7 s on 16 vCPUs (AMD EPYC).", "PBEsol single point of the guest in the perfect crystal, in our DFT code (145 atoms): 55 s on one H200.", "PBEsol single point of the perfect supercell, in our DFT code (144 atoms): 38 s on one H200.", "RPBE relaxation of the bulk, in our DFT code (1 atoms): 9 s on 16 vCPUs (AMD EPYC).", "RPBE single point of the guest in the perfect crystal, in our DFT code (145 atoms): 60 s on one H100.", "RPBE single point of the perfect supercell, in our DFT code (144 atoms): 38 s on one H200.", "r²SCAN single point of the bicrystal with its guests, in our DFT code (282 atoms): 171 s on one H200.", "PBEsol single point of the bicrystal with its guests, in our DFT code (282 atoms): 86 s on one H200.", "PBEsol single points of the grains' perfect crystals, in our DFT code (1 atoms): 11 s on one H200.", "RPBE single point of the bicrystal with its guests, in our DFT code (282 atoms): 87 s on one H200.", "RPBE single points of the grains' perfect crystals, in our DFT code (1 atoms): 14 s on one H200.", "r²SCAN single point of the bicrystal, in our DFT code (280 atoms): 155 s on one H200.", "PBEsol single point of the bicrystal, in our DFT code (280 atoms): 84 s on one H200.", "RPBE single point of the bicrystal, in our DFT code (280 atoms): 87 s on one H200.", "r²SCAN transmission in our DFT code, 2 runs (406 to 407 atoms): 482 to 502 s each on one H200.", "PBEsol transmission in our DFT code, 2 runs (406 to 407 atoms): 444 to 467 s each on one H200.", "LAK transmission in our DFT code, 2 runs (406 to 407 atoms): 526 to 528 s each on one H200.", "r²SCAN relaxation of the boundary with its guests taken out again, in our DFT code (280 atoms): 27 s on one H200."]}